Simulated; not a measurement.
{"formula": "MgPtTeO6", "space_group": "P4_2nm", "property": "spin–orbit splittings at the band edges", "method": {"name": "r²SCAN with spin–orbit coupling", "program": "dft", "known_error": "In our tests on 11 semiconductors with no atom heavier than tellurium, r²SCAN's split-off energies were typically 5% under the measured ones (in Carrier and Wei, arXiv:cond-mat/0403409), while its gaps are usually too narrow, and its spin splittings have had only one test against measurement (Sakano et al., arXiv:1205.3005)."}, "notes": ["The bands, and so the gap, were made self-consistent with spin–orbit coupling, with no atom moved.", "Coordinates of k are in the reciprocal axes of the conventional cell."], "caution": "Some of these results are doubtful; see the notes after them.", "structure": {"cell": {"a": 4.604, "c": 9.237}, "sites": [["Mg", "2a", 0, 0, 0], ["Pt", "2a", 0, 0, 0.3313], ["Te", "2a", 0, 0, 0.6673], ["O", "4c", 0.1887, 0.1887, 0.5034], ["O", "4c", 0.1921, 0.1921, 0.8272], ["O", "4c", 0.201, 0.201, 0.165]], "relaxed_in": "r²SCAN", "starting_structure": "a guess, made by putting other elements into another crystal's structure, and relaxing or resizing it with learned potentials"}, "values": {"r²SCAN_gap_without_the_coupling_eV": 1.09, "r²SCAN_gap_with_the_coupling_eV": 1.15, "valence_top_at": "near k = (0.42, 0.42, 0.5)", "conduction_bottom_at": "A", "valence_spin_splitting_meV": 69, "valence_spin_splitting_coefficient_α_eV_Å": 0.23, "conduction_spin_splitting_meV": 0, "conduction_spin_splitting_coefficient_α_eV_Å": 0.17}, "ground_state": {"method": "r²SCAN", "program": "dft", "energy_above_hull_meV_per_atom": 0, "magnetic_order": "none"}, "notes_on_the_results": {"notes": ["r²SCAN's gap with the coupling, 1.15 eV, is well under HSE06's with spin–orbit coupling, 2.44, which can make the spin splittings many times too large.", "Without the coupling, neither edge is a threefold level that lies clear of the other bands, so no split-off energy is given.", "Spins at the valence edge: the band's two branches lie 69 meV apart. The edge lies 0.161 Å⁻¹ from A, where time reversal makes them meet, and 20 meV higher than the band there. Near A they part by 2αk, with a linear coefficient α of 0.23 eV Å across [0 0 1] and next to nothing along it. The spins circle round the point at right angles to k, in Rashba's pattern. Their component along any one axis makes up at most 50% of their squared length, with each direction of k weighted by its splitting squared. Rashba's pattern makes up 100% of the spins' squared length, with the same weights.", "Spins at the conduction edge: the band's two branches lie within 1 meV of each other. Near A they part by 2αk, with a linear coefficient α of 0.17 eV Å across [0 0 1] and next to nothing along it. The spins circle round the point at right angles to k, in Rashba's pattern. Their component along any one axis makes up at most 50% of their squared length, with each direction of k weighted by its splitting squared. Rashba's pattern makes up 100% of the spins' squared length, with the same weights.", "The remaining notes are on the crystal's structure and ground state.", "In our tests on compounds of Rh, Ir, Pd, Pt or Au with oxygen or a halogen, so narrow a gap in r²SCAN was typically 45 to 65% narrower than HSE06's, which may itself be too wide."]}, "run_times": {"this_property": ["r²SCAN+SOC single point with band energies (18 atoms, 75 k-points, with a search for the band edges over many further k-points): 37 s on 16 vCPUs (AMD EPYC)."]}}